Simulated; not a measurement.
{"formula": "Sr2MnMoN4", "space_group": "Pmmn", "property": "Bader charges", "method": {"name": "r²SCAN, with Bader's analysis of the density", "program": "our DFT code", "known_error": "In our tests on over 100 crystals, our DFT code's and VASP's mean charges of an element differed by 0.01 e in the median, and by about 0.3 e at most, in perchlorates, where our DFT code's match a calculation with all the electrons."}, "notes": ["A Bader charge is not an oxidation state: in a salt it's usually smaller, and in an alloy it also counts how the atoms share the space.", "Our own script averages the atoms' charges, and gives any maximum of the density on a bond between two like atoms of a non-metal or metalloid to those atoms.", "The remaining notes are on the crystal's structure and ground state.", "r²SCAN can choose the wrong magnetic order, or give one to a crystal that really has none."], "caution": "The crystal's structure or ground state is in some doubt; see the notes after the results.", "values": {"mean_charges_e": {"Sr": 1.5, "Mn": 1.26, "Mo": 2.08, "N": -1.58}, "mean_basin_volumes_Å3": {"Sr": 17.7, "Mn": 13.4, "Mo": 12.3, "N": 16.5}}, "structure": {"origin_choice": 2, "cell": {"a": 5.84, "b": 7.104, "c": 6.126}, "sites": [["Sr", "4e", 0.25, 0.0012, 0.2422], ["Mn", "2a", 0.25, 0.25, 0.7791], ["Mo", "2b", 0.25, 0.75, 0.8034], ["N", "4e", 0.25, 0.52, 0.6521], ["N", "4f", 0.5017, 0.25, 0.0083]], "relaxed_in": "r²SCAN", "starting_structure": "a calculated one from the Alexandria database"}, "ground_state": {"method": "r²SCAN", "program": "our DFT code", "energy_above_hull_meV_per_atom": 20, "magnetic_order": "antiferromagnetic"}, "notes_on_the_results": {"notes": ["The remaining notes are on the crystal's structure and ground state.", "In rougher runs, whose k-points may differ, another magnetic order lies only 2.6 meV per Mn above the one that is given, and has a gap in r²SCAN that is about 0.4 eV wider.", "Without a U, the gap in r²SCAN of a compound with moments on an open d shell can be several times too narrow."]}, "run_times": {"this_property": ["Our DFT code, r²SCAN single point with Bader charges (16 atoms, 150 k-points, spin-polarised): 37 s on 16 vCPUs (AMD EPYC)."]}}